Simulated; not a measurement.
{"formula": "Sr3ZnGa", "space_group": "Cmcm", "property": "orbital make-up of the electronic states", "method": {"name": "r²SCAN+rVV10, with Löwdin's projections of the states", "program": "our DFT code", "known_error": "In our tests on 61 crystals, our DFT code and VASP agreed within 0.05 eV on a centre and 1 point on a share nine times in ten, but another choice of orbitals often changes a share by 10 to 60% of itself, and typically moves a centre by 0.1 eV, or by 0.3 for an early metal's d and 0.7 for a metal's p."}, "notes": ["Our DFT code projects the states on free atoms' orbitals, made orthogonal by Löwdin's method, and our own script averages over energy, so counts and shares are approximate.", "A shell's centre is the mean energy of the middle 80% of its filled states, over all its element's atoms, and its marks are the means around their 10% and 90% points. Its count includes its share of the bonds, so a formally empty shell has one too.", "In our tests against measurement (in arXiv:1505.05245 and arXiv:2007.11150), r²SCAN put the d states of Zn and Cd 1.6 to 3.2 eV too high.", "Energies are from the Fermi level, and states are counted down to −17 eV. A shell may have gaps between its marks, so its centre is a mean and needn't be a level. Weight in a distant band can pull a mark far out, and the centre too.", "Densities of states are of both spins, and are converged to about 5%, except beside narrow peaks and in dips. Those at the Fermi level are averaged over about 0.1 eV, so beside a steep edge they take in its tail.", "The rest of the states lies in shells that aren't named, such as most elements' outer s, or in no orbital, as between the atoms. Most metals' empty p shells aren't projected on, so their neighbours' counts and shares take in part of that weight.", "The empty d shell of Sr is projected on for the shares, and not for the counts.", "The d shell of Sr is wide enough to take in part of the neighbours' states, so its weight at the Fermi level can be too high."], "values": {"filled_shells": {"Zn 3d": {"electrons_per_atom": 10.0, "centre_eV": -7.25, "lower_mark_eV": -7.3, "upper_mark_eV": -7.2}, "Ga 4s": {"electrons_per_atom": 1.7, "centre_eV": -5.6, "lower_mark_eV": -6.3, "upper_mark_eV": -3.4}, "Ga 4p": {"electrons_per_atom": 3.4, "centre_eV": -0.94, "lower_mark_eV": -2.6, "upper_mark_eV": -0.2}}, "states_at_the_fermi_level_per_eV_per_atom": 0.63, "mean_states_per_eV_per_atom_in_ranges_from_the_fermi_level": {"−1.5 to 0 eV": 0.74, "−0.3 to 0 eV": 0.65, "0 to 0.3 eV": 0.52, "0 to 1.5 eV": 0.65}, "shares_at_the_fermi_level_percent": {"Sr 4d": 51, "Ga 4p": 29, "Ga 4s": 1, "the rest": 19}, "states_at_the_fermi_level_per_eV_per_atom_of_its_element": {"Sr 4d": 0.54, "Zn 3d": 0.007, "Ga 4s": 0.021, "Ga 4p": 0.93}}, "structure": {"cell": {"a": 5.529, "b": 21.927, "c": 5.525}, "sites": [["Sr", "4c", 0, 0.0789, 0.25], ["Sr", "4c", 0, 0.2494, 0.25], ["Sr", "4c", 0, 0.4199, 0.25], ["Zn", "4c", 0, 0.6629, 0.25], ["Ga", "4c", 0, 0.839, 0.25]], "relaxed_in": "r²SCAN+rVV10", "starting_structure": "a calculated one from the Alexandria database"}, "ground_state": {"method": "r²SCAN+rVV10", "program": "our DFT code", "energy_above_hull_meV_per_atom": 23, "magnetic_order": "none"}, "notes_on_the_results": {"notes": ["Within 1.5 eV of the Fermi level the density of states, per eV and atom and averaged over about 0.1 eV, is highest (1.01) at −0.70 eV. It stays above half of that from −1.38 to +0.18 eV. Within 1.5 eV of the Fermi level it is lowest (0.36) at +0.30 eV."]}, "run_times": {"this_property": ["Our DFT code, r²SCAN+rVV10 single point with density of states, 2 runs (10 atoms, 7×7×7 k-mesh, 12×12×12 k-mesh for the density of states): 55 to 62 s each on 16 vCPUs (AMD EPYC).", "Of these, the runs added for the analysis of the shells (methods run: r²SCAN+rVV10) used 15 vCPU-minutes.", "Of these, the runs added for the analysis of the Fermi level (methods run: r²SCAN+rVV10) used 17 vCPU-minutes.", "A calculation may also rest on runs that weren't added for it."]}}